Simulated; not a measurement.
{"formula": "Y3Rh2Ga9", "space_group": "Immm", "property": "optical response and colour of a metal", "method": {"name": "r²SCAN", "program": "dft", "known_error": "In our tests on 21 metals, its reflectance near 633 nm missed the measured one by 4 percentage points in the median, but by 19 to 28 in copper, TiN and AuAl₂, and in an earlier test by 38 in VN."}, "notes": ["The spectrum is that of independent particles, without local fields or spin–orbit coupling. The free electrons' damping isn't calculated, but taken as 0.1 eV. The transitions between bands are smeared by 0.1 eV, and their lifetimes, which would smooth peaks and dips, are left out.", "A reflectance is a flat surface's at normal incidence, and the colour is that of its mirror reflection in daylight. They and ε are means over polarisations. The film is free-standing and has that mean ε, and the sunlight is AM1.5G. The sphere is far smaller than the wavelength, and a value for a range is a mean over photon energy.", "The lowest plasmon is taken as the first energy at which ε₁ rises through zero with an ε₂ under 2, or under 5 if that zero is sharp. The strongest peak of energy loss can lie far higher. Over 8 eV ε₁ often grazes zero, so the plasmon can be many eV wide, and another zero could have counted. Its energy hasn't been tested against measurement."], "structure": {"cell": {"a": 4.209, "b": 9.443, "c": 12.404}, "sites": [["Y", "2a", 0, 0, 0], ["Y", "4i", 0, 0, 0.3], ["Rh", "4h", 0, 0.1795, 0.5], ["Ga", "2d", 0.5, 0, 0.5], ["Ga", "8l", 0, 0.2821, 0.1334], ["Ga", "8l", 0, 0.3643, 0.3455]], "relaxed_in": "r²SCAN", "starting_structure": "a calculated one from the Alexandria database"}, "values": {"unscreened_plasma_energy_of_free_electrons_eV": 3.1, "least_unscreened_plasma_energy_over_polarisations_eV": 2.77, "polarisation_of_plasmon_and_onset": "along a", "lowest_plasmon_eV": 14.84, "interband_onset_eV": null, "reflectance_percent": {"450 nm": 54, "550 nm": 55, "633 nm": 59, "650 nm": 60}, "permittivity_at_633_nm": {"ε1": 0.89, "ε2": 30}, "interband_ε2": {"0.5 eV": 30, "0.75 eV": 21, "1 eV": 30, "1.25 eV": 26, "1.5 eV": 34, "2 eV": 28, "3 eV": 17, "5 eV": 11}, "colour_CIELAB": {"L*": 80, "a*": 2, "b*": 2, "C*": 3}, "sunlight_absorbed_by_an_opaque_piece_percent": 44, "daylight_through_a_10_nm_film_percent": 18, "width_of_hyperbolic_range_eV": 0.0, "absorption_of_a_small_sphere_in_water_um2_per_um3": {"400 to 700 nm": 12, "700 to 1350 nm": 3.3}, "mean_interband_ε2_from_800_to_2500_nm": 28}, "ground_state": {"method": "r²SCAN", "program": "dft", "energy_above_hull_meV_per_atom": 28, "magnetic_order": "none"}, "notes_on_the_results": {"notes": ["The free electrons' plasma energy is 3.10 eV (3.7 along a, 2.8 along b and 2.8 along c). The plasmon is given for light polarised along a, where the crystal conducts best. That polarisation's ε₁ first rises through zero at 0.73 eV, but with an ε₂ of 22 that is too damped to count as a plasmon. The lowest zero that is sharp, or has little loss, is the plasmon at 14.84 eV.", "Up to 8 eV, the mean ε₂ of the transitions between bands has a local peak of 35 at 1.6 eV. For light polarised along a, the ε₂ of the transitions between bands is already over 1 at 0.3 eV, the lowest energy that is looked at, so no onset is given. A clear window, in which it stays under 1 just above the plasmon, is looked for only where the plasmon lies under 5 eV.", "At 633 nm, by axis, ε is −1.3 + 28i along a, 3.7 + 34i along b and 0.18 + 27i along c.", "The absorption of a small sphere of it in water has no strong, clear peak between 0.5 and 5 eV, but rises to 50 μm² per μm³ by 5 eV. The sphere's plasmon needs ε₁ near −3.5 and a small ε₂.", "From 1.92 eV to 2.87 eV, ε₁ is negative for one polarisation and positive for another, and that is the widest of several such stretches. But to count as hyperbolic it has to be larger in size than ε₂ in both, and no such range is 0.05 eV wide. Within that stretch it comes nearest at 2.58 eV, where ε is 0.60 + 19i along a, −3.1 + 21i along b and 3.2 + 22i along c."]}, "run_times": {"this_property": ["r²SCAN single point with independent-particle optics (14 atoms, 288 k-points, 144-point k-mesh for the optics, 191 bands, k·p interpolation between the k-points): 2.8 min on 4 vCPUs (AMD EPYC)."]}}